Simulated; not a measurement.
{"formula": "Ir2S3", "space_group": "Pbcn", "property": "point defect", "of": {"defect": "Cl on S's site", "site": ["S", "8d", 0.1502, 0.1093, 0.391]}, "method": {"name": "HSE06 supercell at one k-point, with the atoms held where r²SCAN left them after a search in PBEsol, and corrected for its size", "program": "VASP 6.6.1, with our DFT code for the band gap and the permittivities, our DFT code for the step to the valence-band top, and pydefect 0.10.1 for the correction", "known_error": "Twenty donors' levels were 0.13 eV from measured ones on average, but the eight deeper than 0.1 eV were 0.3 off and the worst 1.2. Any check of this hybrid's levels against measurement, here or in the notes, used r²SCAN's step from the supercell's highest filled level to the valence-band top. None was repeated with the hybrid's own step, which is used here. That step is calculated in our DFT code, and is taken to be the same in VASP."}, "notes": ["Charges from +1 to −1 were calculated, in a supercell of 80 atoms whose images lie 12.1 Å apart. There, at one mean-value k-point, away from Γ, VASP relaxed nine defect structures with PBEsol, and then, with r²SCAN, the best at each charge that the defect held. A relaxation stops, often at its first step in the second functional, once it is predicted to gain under 4 meV more in the first or 8 meV in the second, and that gain is counted. One that runs out of steps may have up to 50 meV left. The size correction (after Kumagai and Oba) uses a static permittivity of 16.7 to 18.4 by axis. Of two sites it is on the one that is lowest at a charge of +1, by 0.01 eV in PBEsol. Its other charges were started only there, and on another site its levels may differ.", "Only the nearest neighbours are listed, so longer bonds may be left out."], "caution": "Some of these results are doubtful; see the notes after them.", "structure": {"cell": {"a": 8.502, "b": 6.027, "c": 6.167}, "sites": [["Ir", "8d", 0.1078, 0.2493, 0.0297], ["S", "4c", 0, 0.5452, 0.25], ["S", "8d", 0.1502, 0.1093, 0.391]], "relaxed_in": "r²SCAN", "starting_structure": "a calculated one from the Materials Project"}, "values": {"host_band_gap_eV": 1.78, "stable_charges": [1, 0], "further_charges_may_be_stable": true, "transition_levels": [{"charges": "+1/0", "above_valence_band_eV": null, "below_conduction_band_eV": null}]}, "ground_state": {"method": "r²SCAN", "program": "our DFT code", "energy_above_hull_meV_per_atom": 0, "magnetic_order": "none"}, "notes_on_the_results": {"notes": ["VASP then ran HSE06 on three of the defect's structures and on the perfect cell, with the atoms held. Those are the states that were stable in r²SCAN or might become so, and the hybrid hasn't tested any other charge. The valence-band top is the perfect cell's highest level, moved by HSE06's own step from its k-point to the true top, and the gap of 1.8 eV is HSE06's by our DFT code. These values leave out spin–orbit coupling, which narrows the ground state's gap by 0.04 eV. The step from the perfect cell's highest filled level to the valence-band top is 0.34 eV, by two HSE06 runs in our DFT code on r²SCAN's structures: the perfect supercell at its one k-point, and the crystal's own cell on a k-mesh. Having only one k-point shifts that level, usually downwards through the exact exchange, and counting the step from it cancels that error.", "A carrier is widely spread in the hybrid. In so small a cell its exchange with itself and the size correction then make its level too deep, so that isn't settled.", "A charge of −1 isn't counted, since its last carriers are probably the band's own, which only so small a cell holds near the defect.", "As the Fermi level rises through the gap, the defect's charge seems to go from +1 to 0, then −1. (+1/0) isn't settled, and came out 1.39 eV above the valence-band top and 0.39 eV below the conduction-band bottom. (0/−1) isn't settled, and came out 1.71 eV above the valence-band top and 0.07 eV below the conduction-band bottom.", "Counting from the valence-band top, the study from r²SCAN's energies, in the same gap, has (+1/0) at 1.62 eV.", "At a charge of +1, it has 4 Ir at 2.40 to 2.52 Å, where S had 4 Ir at 2.35 to 2.41 Å. At a charge of 0, with one unpaired electron and 42% of the atoms' spin on one Ir, it has 4 Ir at 2.41 to 2.59 Å, where S had 4 Ir at 2.35 to 2.41 Å. At a charge of −1, it has 4 Ir at 2.39 to 2.66 Å, where S had 4 Ir at 2.35 to 2.41 Å.", "At a charge of 0 and −1 a carrier has a wide orbital, which in so small a cell gains up to 0.10 eV too much by exchange with itself, so it may be bound that much less.", "This method has missed carriers that trap themselves on low-spin Co in its oxides, so it may miss one on Ir here, and a level near a band edge may in truth be deeper. At a charge of −1 the extra electrons spread widely from each of the search's usual starting structures that settled in PBEsol, whose conduction band lies too low. A DX centre isn't ruled out.", "Another form of this crystal is 1 meV per atom lower, so this one may be unstable to a distortion that this supercell can't hold.", "The remaining notes are on the crystal's structure and ground state.", "At its size, the gap in r²SCAN is typically 20 to 40% too narrow, by our tests, and can be under half the real one."]}, "run_times": {"this_property": ["Our DFT code, r²SCAN single point (20 atoms, 36 k-points): 16 s on 4 vCPUs (AMD EPYC).", "Our DFT code, HSE06 single point with band energies (20 atoms, 64 k-points, bands at 3 k-points): 4.0 min on 16 vCPUs (AMD EPYC).", "Our DFT code, r²SCAN single point with band energies (20 atoms, 64 k-points, bands at 4 k-points): 18 s on 4 vCPUs (AMD EPYC).", "Our DFT code, r²SCAN DFPT Γ-point phonons, permittivity and Born charges with their ground state (20 atoms, 72 k-points, further k-points of its own for the field's response): 2.4 min on 16 vCPUs (AMD EPYC).", "pydefect, finite-size charge corrections, 11 runs: 2 to 3 s each on 4 vCPUs, summing to 27 s.", "Our DFT code, HSE06 single point of the perfect supercell for the step to the valence-band top (80 atoms, 1 k-point): 42 s on 16 vCPUs (Intel Xeon).", "Our DFT code, HSE06 single point with band edges for the step to the valence-band top (20 atoms, 48 k-points): 38 s on 16 vCPUs (Intel Xeon).", "Its runs, timed or not, include those on the perfect crystal, and the semilocal search for the defect's structures."]}}